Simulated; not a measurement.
{"formula": "CaAg2PuS4", "space_group": "I-4m2", "property": "plasma frequency and Fermi velocity", "method": {"name": "r²SCAN", "program": "The DFT code and BoltzTraP2 26.3.1", "known_error": "In our tests on 28 metals, its plasma frequencies missed the measured ones by 13% in the median and were mostly too high, most of all in the magnets Fe and FeSn, at 1.7 and 2.6 times the measured."}, "notes": ["BoltzTraP2 interpolated the bands from 914 irreducible k-points. The sums over the Fermi surface are at 300 K, without spin–orbit coupling, averaged over magnetic domains. The plasma frequency is Drude's, unscreened. All electrons are taken to have one mean free path λ, which isn't calculated. Correlations that make electrons heavier are left out.", "In reality an actinide's 5f bands are much changed by spin–orbit coupling and by correlation, which are left out, so these figures are only a rough guide wherever those bands reach the Fermi level.", "These are the figures of the magnetic order that is given, and can change much with that order.", "The remaining notes are on the crystal's structure and ground state.", "A partly filled 5f shell has several states in r²SCAN, and a calculation can end in one that is up to 0.1 eV per atom above the lowest, with another gap and another ranking of the magnetic orders.", "r²SCAN puts the filled 5f levels of plutonium too high and the empty ones too low, which can close a gap, and then makes its magnetic order unreliable.", "r²SCAN can give a metal moments that are too large, or that the real one lacks, and can choose the wrong order."], "caution": "Some of these results are doubtful; see the notes after them.", "structure": {"cell": {"a": 5.456, "c": 11.703}, "sites": [["Ag", "2a", 0, 0, 0], ["Ag", "2c", 0, 0.5, 0.25], ["Ca", "2b", 0, 0, 0.5], ["Pu", "2d", 0, 0.5, 0.75], ["S", "4e", 0, 0, 0.2576], ["S", "4f", 0, 0.5, 0.5178]], "relaxed_in": "r²SCAN", "starting_structure": "a calculated one from the Alexandria database"}, "values": {"plasma_frequency_eV": 1.39, "rms_fermi_velocity_1e5_m_per_s": 1.81, "resistivity_times_mean_free_path_1e-16_ohm_m2": 74.5, "lowest_plasma_frequency_eV": 0.16, "highest_plasma_frequency_eV": 1.69, "resistivity_times_mean_free_path_along_best_axis_1e-16_ohm_m2": 50.8, "resistivity_times_mean_free_path_along_worst_axis_1e-16_ohm_m2": null, "spin_polarisation_of_current_percent": -60}, "ground_state": {"method": "r²SCAN", "program": "dft", "energy_above_hull_meV_per_atom": 33, "magnetic_order": "ferromagnetic", "kind_of_order_is_decided_in_this_method": false}, "notes_on_the_results": {"notes": ["The plasma frequency is 1.69 eV in the ab plane and 0.16 along c, with a root mean square of 1.39.", "The resistivity times λ is 50.8 × 10⁻¹⁶ Ω m² in the ab plane and 1200 along c, with a harmonic mean of 74.5. A product of over 999 isn't given as a value, since it is only rough, and the k-mesh's noise can make it far too low.", "The mean plasma frequency is 0.62 eV for the majority spin and 1.24 eV for the minority spin, which add in squares. In these sums the two spins have 0.43 and 0.06 states per eV and atom, with root-mean-square velocities of 0.86 and 4.78 × 10⁵ m/s. With one relaxation time, the current's spin polarisation is 60%, in favour of the minority spin.", "A plasma frequency under 0.2 eV may be mostly the k-mesh's noise.", "The remaining notes are on the crystal's structure and ground state.", "The ground state's moments on plutonium are the spins alone, without the orbital moments that spin–orbit coupling brings. The real moments on plutonium, and their order, may be quite different, or they may vanish.", "The magnetic order is undecided, since the lowest states are too close to rank with confidence.", "A distortion to a lower symmetry strains the crystal by up to 0.8% and shifts atoms by up to 0.05 Å, which is averaged out in the structure that is given."]}, "run_times": {"this_property": ["r²SCAN single point with band energies, 6 runs (8 atoms, 567 k-points, spin-polarised): from 2.0 min (bands at 121 k-points) to 4.0 min (bands at 457 k-points) on 16 vCPUs (Intel Xeon), summing to 19 min.", "BoltzTraP2, band interpolation and Boltzmann transport, 3 runs (8 atoms, 7 bands): from 4 s (121 irreducible k-points) to 5 s (914 irreducible k-points) on 4 vCPUs (AMD EPYC), summing to 13 s.", "Together these used 5.1 vCPU-hours."]}}